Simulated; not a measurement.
{"step": "Al(N(CH3)2)(CH3)2* → Al(CH3)2* + N(CH3)2*", "face": "Al₃Ti(110)", "about": "Part of a network of reactions for the thermal atomic layer deposition of Al3Ti on itself. The slab was cut from the crystal at rev-vdW-DF2's lattice (a = 3.833, c = 8.610 Å), and is 8.1 Å thick, with its lowest 57% of atoms held and Al outermost. In rev-vdW-DF2 it had the lowest surface energy of 23 endings of 9 low-index faces that aren't polar, each in its smallest cell, at chemical potentials midway between those of the film's equilibria with its two neighbouring solids. In rev-vdW-DF2's tests of this slab with Cl, CO and an adatom, a finer k-mesh than the energies' moved an energy of adsorption by up to 0.03 eV (1.9%), a wider cell (where the site was the same) by 0.007 eV (0.5%), and more held layers by 0.07 eV (4.5%), where the percentages are of those energies' mean size.", "method": "Plane-wave PAW DFT in our DFT code. rev-vdW-DF2 made the structures and vibrations, from starts that learned potentials proposed, and r²SCAN+rVV10, optB88-vdW and RPBE are single points on those structures. optB88-vdW is close kin to rev-vdW-DF2, so their agreement shows little, and RPBE has no dispersion, so it binds large fragments too weakly. A star marks what is adsorbed. Each fragment is alone in its cell on a clean face, where a film that grows is crowded and rough. Energies are electronic, with no zero-point energy unless they say so. The slab is Al66Ti18, with its lowest 48 atoms held, in a cell of 1.40 nm² by 25 Å, with a dipole correction. Its k-mesh is 2×2 shifted for structures and 3×3 shifted for energies, which are extrapolated from a Gaussian smearing of 0.2 eV. Each energy had a search for lower electronic states. rev-vdW-DF2's also tested for a magnet, and the other methods have spin only where it found one. Wavenumbers are with the slab held still, so by the reduced mass the stretch of a bond to one of its atoms is too low, by up to about half where that atom is much the lighter. Reactants and products are each at their lowest found, and apart, from runs that aren't among those timed here. Free molecules and solids were relaxed in rev-vdW-DF2 too, in cells and meshes of their own, and each method has one cutoff for them and the slab. Atoms count as bonded within 1.22 times the sum of their covalent radii plus 0.1 Å, and hollows of different stacking aren't told apart.", "search": "The learned potential PET-MAD began 18 scans and 40 guesses with the bonds half made, and refined the lowest, which it also tried at 24 other places. Another learned potential climbed from 32 copies of the lowest tops. DFT tried 3 of the lowest paths, and a lower one may exist. Moves between sites and conformers are taken to be faster than the step. One calculator jumped between all these structures, which is the likely cause of any warning on its trajectory's energy.", "known_errors": ["Against 15 barriers of small molecules on Ru, Rh, Ir and NiAl, derived from measurements (three are those of functionals that match molecular beams, one of them RPBE), the mean absolute error was 0.41 eV (46% of the mean size) in rev-vdW-DF2, 0.50 (55%) in r²SCAN+rVV10, 0.35 (39%) in optB88-vdW and 0.16 (18%) in RPBE. On average rev-vdW-DF2 put the 7 from the gas 0.56 eV (77%) too low, the 5 splittings on the surface 0.29 eV (31%) too low and the 3 recombinations 0.28 eV (22%) too high. In rev-vdW-DF2, 29 differences between them of over 0.2 eV (0.87 on average) were 58% off, and 86% had the right sign. So rev-vdW-DF2 missed our pass mark (0.2 eV and 25%, with differences under 50% off and 85% right in sign). RPBE met it. Trends between faces are barely tested. No measured case had a halogen, a precursor or a large ligand, or was on Mo or a silicide.", "In all 26 whole reactions that were checked against tabulated enthalpies (of metal halides, carbonyls and RuO₄), all four methods put the way from the gaseous precursor to the film too far uphill, by a mean 1.6 to 1.9 eV a molecule (47% to 57% of the mean size). Their spread doesn't show this error, and how it's shared among the steps is unknown.", "A random 162 steps were searched again on PET-MAD alone, about three times as hard and from another seed. In rev-vdW-DF2 its top was over 0.1 eV lower (about 14% of a typical barrier) in 24, and that much higher in 11. Only 10 of the lower ones were converged saddles that lead to the products, and those were at most 0.5 eV lower.", "As a test of the program alone, VASP made r²SCAN+rVV10 single points on the same structures for 1099 steps of smaller fragments without spin. Its barriers differed from our DFT code's by a mean 0.004 eV (0.6% of their mean size), and by at most 0.03."], "outcome": "On the lowest proposed path DFT couldn't converge this step's saddle, so the barrier is only an estimate, which may be too high or too low. The top is no stationary point: DFT relaxed it with its reacting coordinates held where PET-MAD's path was highest, and with springs on any other bond within the adsorbate that was about to part. ", "reaction_energy_eV": {"rev-vdW-DF2": 0.07, "r²SCAN+rVV10": 0.13, "optB88-vdW": 0.07, "RPBE": -0.11, "range": "0.24 eV, of values near zero (0.06 eV without RPBE)", "signs": "differ, but only by RPBE's"}, "in_rev-vdW-DF2": {"apart": {"Al(N(CH3)2)(CH3)2*": "Al to 2 Al and 1 Ti; C to 1 Al; N to 1 Al", "Al(CH3)2*": "Al to 4 Al and 1 Ti", "N(CH3)2*": "N to 2 Al"}, "at_the_top": {"bonds_to_the_slab_Å": {"Al1–Al(s)": [2.63, 2.78, 3.02], "Al1–Ti(s)": [2.65], "C2–Al(s)": [2.11], "N14–Al(s)": [1.91]}, "own_bonds_Å": {"Al1–C2": 2.41, "Al1–C6": 1.98, "C10–N14": 1.46, "N14–C15": 1.46}, "bader_charge_e": -1.41, "bader_charges_e": {"Al1": 0.9, "C2": -0.83, "C6": -0.7, "C10": 0.32, "N14": -1.39, "C15": 0.32}, "work_function_eV": {"clean": 4.3, "with_it": 3.99}, "d_band_centre_of_the_bonded_atoms_when_clean_eV": 1.23, "largest_move_of_a_slab_atom_Å": 0.21, "wavenumbers_cm-1": "163i 62 74 77 114 131 141 154 172 181 206 219 224 248 261 274 283 393 474 552 602 626 634 669 915 1032 1070 1113 1122 1172 1177 1215 1382 1386 1388 1397 1404 1408 1411 1423 1440 1458 2862 2864 2899 2904 2911 2920 2965 2968 2978 2988 3005 3011"}}, "notes": ["Past the top further bonds part, to give Al(CH3)* + N(CH3)2* + CH3*, so the path doesn't end at the equation's products, and any backward rate follows only from detailed balance.", "No barrier was sought between the gas and its adsorbed state."], "run_times": ["a search for a fragment's poses with the learned potential PET-MAD (102 atoms): 718 s on 16 vCPUs (AMD EPYC).", "a search for a step's saddles with the learned potential PET-MAD (102 atoms): 1,647 s on 16 vCPUs (AMD EPYC).", "rev-vdW-DF2 search for a saddle and its ends in our DFT code, with the learned potential PET-MAD choosing the steps (102 atoms): 6,816 s on 16 vCPUs (Intel Xeon).", "rev-vdW-DF2 relaxation of a slab in our DFT code (84 atoms): 22 s on 16 vCPUs (AMD EPYC).", "rev-vdW-DF2 single point on a slab in our DFT code, with a search for lower electronic states, 3 runs (84 to 102 atoms): 16 to 325 s each on 16 vCPUs (AMD EPYC, Intel Xeon).", "r²SCAN+rVV10 single point on a slab in our DFT code, with a search for lower electronic states, 2 runs (84 to 102 atoms): 87 to 110 s each on 16 vCPUs (AMD EPYC).", "optB88-vdW single point on a slab in our DFT code, with a search for lower electronic states, 2 runs (84 to 102 atoms): 23 to 41 s each on 16 vCPUs (AMD EPYC).", "RPBE single point on a slab in our DFT code, with a search for lower electronic states, 2 runs (84 to 102 atoms): 21 to 30 s each on 16 vCPUs (AMD EPYC).", "searches for saddles and their ends with a learned potential, and not DFT (102 atoms): 43 s on one shared H100.", "rev-vdW-DF2 force constants of an adsorbate by finite differences in our DFT code, 3 runs (102 atoms): 386 to 976 s each on 16 vCPUs (AMD EPYC, Intel Xeon)."]}